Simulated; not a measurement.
{"formula": "Ti2NbGa2", "space_group": "P4/mbm", "property": "orbital make-up of the electronic states", "method": {"name": "r²SCAN, with Löwdin's projections of the states", "program": "our DFT code", "known_error": "In our tests on 61 crystals, our DFT code and VASP agreed within 0.05 eV on a centre and 1 point on a share nine times in ten, but another choice of orbitals often changes a share by 10 to 60% of itself, and typically moves a centre by 0.1 eV, or by 0.3 for an early metal's d and 0.7 for a metal's p."}, "notes": ["Our DFT code projects the states on free atoms' orbitals, made orthogonal by Löwdin's method, and our own script averages over energy, so counts and shares are approximate.", "A shell's centre is the mean energy of the middle 80% of its filled states, over all its element's atoms, and its marks are the means around their 10% and 90% points. Its count includes its share of the bonds, so a formally empty shell has one too.", "Energies are from the Fermi level, and states are counted down to −17 eV. A shell may have gaps between its marks, so its centre is a mean and needn't be a level. Weight in a distant band can pull a mark far out, and the centre too.", "Densities of states are of both spins, and are converged to about 5%, except beside narrow peaks and in dips. Those at the Fermi level are averaged over about 0.1 eV, so beside a steep edge they take in its tail.", "The rest of the states lies in shells that aren't named, such as most elements' outer s, or in no orbital, as between the atoms. Most metals' empty p shells aren't projected on, so their neighbours' counts and shares take in part of that weight."], "caution": "The crystal's structure or ground state is in some doubt; see the notes after the results.", "structure": {"cell": {"a": 6.999, "c": 3.337}, "sites": [["Ti", "4g", 0.1766, 0.6766, 0], ["Nb", "2b", 0, 0, 0.5], ["Ga", "4h", 0.3748, 0.8748, 0.5]], "relaxed_in": "r²SCAN", "starting_structure": "a calculated one from the Alexandria database"}, "values": {"filled_shells": {"Ti 3d": {"electrons_per_atom": 2.9, "centre_eV": -1.24, "lower_mark_eV": -4.1, "upper_mark_eV": -0.2}, "Nb 4d": {"electrons_per_atom": 4.3, "centre_eV": -1.37, "lower_mark_eV": -3.9, "upper_mark_eV": -0.3}, "Ga 4s": {"electrons_per_atom": 1.1, "centre_eV": -6.69, "lower_mark_eV": -8.8, "upper_mark_eV": -3.3}, "Ga 4p": {"electrons_per_atom": 2.5, "centre_eV": -2.47, "lower_mark_eV": -6.1, "upper_mark_eV": -0.7}}, "states_at_the_fermi_level_per_eV_per_atom": 0.92, "mean_states_per_eV_per_atom_in_ranges_from_the_fermi_level": {"−1.5 to 0 eV": 1.08, "−0.3 to 0 eV": 1.0, "0 to 0.3 eV": 0.78, "0 to 1.5 eV": 0.56}, "shares_at_the_fermi_level_percent": {"Ti 3d": 57, "Nb 4d": 29, "Ga 4p": 8, "the rest": 7}, "states_at_the_fermi_level_per_eV_per_atom_of_its_element": {"Ti 3d": 1.3, "Nb 4d": 1.31, "Ga 4s": 0.004, "Ga 4p": 0.19}}, "ground_state": {"method": "r²SCAN", "program": "our DFT code", "energy_above_hull_meV_per_atom": 60, "magnetic_order": "antiferromagnetic", "kind_of_order_is_decided_in_this_method": false}, "notes_on_the_results": {"notes": ["Within 1.5 eV of the Fermi level the density of states, per eV and atom and averaged over about 0.1 eV, is highest (1.45) at −0.65 eV. It stays above half of that from −1.83 to +0.18 eV, which reaches beyond those 1.5 eV. Within 1.5 eV of the Fermi level it is lowest (0.34) at +0.75 eV.", "The remaining notes are on the crystal's structure and ground state.", "The magnetic order is undecided, since the lowest states are too close to rank with confidence. DFT often gives a metal weak moments that the real one lacks, so this one's may not be real."]}, "run_times": {"this_property": ["Our DFT code, r²SCAN single point with density of states (20 atoms, 150 k-points, 10×10×10 k-mesh for the density of states, spin-polarised): 74 s on 16 vCPUs (AMD EPYC)."]}}